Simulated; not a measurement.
{"formula": "CuSbS2", "space_group": "C2/c", "property": "refractive index and optical absorption", "method": {"name": "r²SCAN by independent particles, moved to HSE06's gap, without excitons, local fields, phonons or spin–orbit coupling", "program": "dft", "known_error": "In our tests on 54 crystals with direct gaps over 1.2 eV, it missed the refractive index measured below the gap by 3% on average, while Abbe numbers were about a quarter too high, and absorption near the edge was often only half the measured."}, "notes": ["The onsets share the error of HSE06's gap. In our tests on 80 compounds of Cu or Ag, HSE06 missed the measured gap by 0.35 eV on average, and was usually too narrow.", "Coordinates of k are in the reciprocal axes of the conventional cell.", "The remaining notes are on the crystal's structure and ground state.", "r²SCAN puts Cu's and Ag's filled d levels too high, so such a compound's gap is typically 0.6 to 1.1 eV too narrow, and can close."], "caution": "Some of these results are doubtful; see the notes after them.", "values": {"refractive_index_at_long_wavelengths": 3.14, "electronic_permittivity": 9.86, "refractive_index_at_589_nm": 4.11, "refractive_index_at_589_nm_by_polarisation": {"at 21° from a": 3.63, "along b": 3.68, "at 33° from c": 4.91}, "birefringence_at_long_wavelengths": 0.432, "birefringence_at_589_nm": 1.278, "abbe_number": null, "onset_of_direct_absorption_at_1_per_μm_eV": 2.0, "onset_above_band_gap_eV": 0.09, "onset_of_direct_absorption_at_10_per_μm_eV": 2.12, "direct_absorption_at_589_nm_per_μm": 9.3, "efficiency_of_an_ideal_solar_cell_0.5_μm_thick_by_direct_absorption_percent": 21.6}, "structure": {"cell": {"a": 11.774, "b": 4.743, "c": 12.618, "beta": 101.89}, "sites": [["Cu", "4a", 0, 0, 0], ["Cu", "4e", 0, 0.483, 0.25], ["Sb", "8f", 0.2494, 0.4375, 0.12], ["S", "8f", 0.0966, 0.2658, 0.408], ["S", "8f", 0.1317, 0.2125, 0.6965]], "relaxed_in": "r²SCAN", "starting_structure": "a calculated one from the Alexandria database"}, "ground_state": {"method": "r²SCAN", "program": "dft", "energy_above_hull_meV_per_atom": 37, "magnetic_order": "none"}, "notes_on_the_results": {"notes": ["Every transition is moved up by 0.63 eV, which makes the least direct gap 1.99 eV, as in HSE06. The band gap in HSE06 is 1.91 eV, and without phonons nothing is absorbed between the two.", "The transition across r²SCAN's least direct gap, at a point near k = (0.56, 0, 0.33), is allowed: its Kane energy 2|p|²/m is 1.05 eV, as a mean over polarisations.", "The polarisations' onsets lie close together: their spread, from where one reaches 1 per μm to where all do, is 0.06 eV.", "Up to 9 eV, the mean ε₂, smoothed by 0.1 eV, has peaks of 13 at 3.6 eV and 9.3 at 5.8 eV.", "Light of 589 nm lies above the direct gap, so the index there is the real part of a complex one, which we haven't tested and which can change fast with the wavelength. The mean index rises by 0.3471 from 656 to 486 nm, for an Abbe number of 9.0, which doesn't count, since the crystal absorbs at or near those wavelengths.", "Sunlight (AM1.5G) offers 16.7 mA/cm² above the band gap of 1.91 eV, of which a film 500 nm thick on a mirror, with no reflection at its front, absorbs 14.6 by direct transitions. With only the radiative loss of a perfect absorber with that gap, a film's efficiency would be 21.6%.", "The remaining notes are on the crystal's structure and ground state.", "Another structure of this formula, a measured one (COD 9009503) in space group Pnma, lies 29 meV per atom below the crystal."]}, "run_times": {"this_property": ["HSE06 single point with band energies (16 atoms, 60 k-points, bands at 6 k-points): 23 s on 16 vCPUs (AMD EPYC).", "r²SCAN single point with independent-particle optics (16 atoms, 48 k-points, 24-point k-mesh for the optics, 158 bands, k·p interpolation between the k-points): 2.2 min on 4 vCPUs (Intel Xeon).", "r²SCAN single point with independent-particle optics (16 atoms, 48 k-points, 1 k-point for the optics, 24 empty bands): 50 s on 4 vCPUs (Intel Xeon).", "Together these used 18 vCPU-minutes."]}}